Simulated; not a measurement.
{"formula": "LaTe", "space_group": "Fm-3m", "property": "relaxed structure and ground state", "method": {"name": "r²SCAN+D3", "program": "dft", "in_general": "The crystal is relaxed with density functional theory in a plane-wave PAW code, using r²SCAN+D3, with spin. That is r²SCAN, a meta-GGA functional, with the D3(BJ) correction for dispersion forces. DFT starts from a learned potential's guess (PET-MAD or PET-OMat) where that lies near the starting structure, and from the starting structure too where the guess goes far. A few collinear magnetic orders are tried wherever a moment survives, and the relaxation keeps the starting symmetry unless such an order lowers it. All this is at 0 K, for perfectly ordered crystals, without zero-point energy, spin–orbit coupling or a Hubbard U. D3 adds an attraction between pairs of atoms, whose strength goes by their elements and their numbers of neighbours. It is used with Becke–Johnson damping and without its three-body term. D4 has one, but its pair terms differ too, since they depend on charges and have other fitted numbers. In the binding between layers, chains or molecules, that difference outweighed the triples in about half of 38 crystals that we compared. For some elements the pairs' strength can change abruptly with the number of neighbours, which put steps of up to 75 meV per atom in the energies of their measured crystals as we scaled the cells. Such steps turned up with Cr, Mn, Fe, Co, Ni, Ge, Mo, Tc, Ru, Pd, In, Sn, W, Re, Tl and Pb, though seldom with some of them."}, "structure": {"cell": {"a": 6.457}, "sites": [["La", "4a", 0, 0, 0], ["Te", "4b", 0.5, 0.5, 0.5]], "relaxed_in": "r²SCAN+D3", "starting_structure": "a measured one from the Crystallography Open Database", "before_relaxation": {"space_group": "Fm-3m", "cell": {"a": 6.436}, "sites": [["La", "4a", 0, 0, 0], ["Te", "4b", 0.5, 0.5, 0.5]]}}, "values": {"volume_Å3_per_atom": 33.65, "density_g_per_cm3": 6.58, "formation_energy_eV_per_atom": -1.848, "band_gap_eV": 0.0, "magnetic_order": "none"}, "measured": ["Measured at an unlisted temperature: a = 6.436 Å (Ramsey et al., Inorganic Chemistry 4, 1154, 1965; COD 4344351). The relaxed volume is 1.0% larger."], "notes_on_the_results": {"notes": ["Relaxed LaTe: space group Fm-3m, 2 atoms in the primitive cell, 33.65 Å³ per atom, 6.58 g/cm³", "Neighbours: La has 6 Te at 3.23 Å [LaTe₆ octahedron]. Te has 6 La at 3.23 Å.", "Formation energy: −1.848 eV per atom, from double hcp La (space group P6_3/mmc) and trigonal Te (space group P3_121).", "Magnetism: no moments. No lower state came from starting with parallel or opposed spins. The first, coarse run had moments, which died in the relaxation.", "Band gap (r²SCAN+D3): none, so it is a metal. The density of states at the Fermi level, averaged over about 0.1 eV, is 0.70 per eV per atom."]}, "run_times": {"this_calculation": ["r²SCAN+D3 single point, 8 runs: from 4 s (2 atoms, 9×9×9 k-mesh, light settings) to 8 s (4 atoms, 512 k-points, spin-polarised, light settings) on 4 vCPUs (Intel Xeon), summing to 43 s.", "r²SCAN+D3 relaxation, 3 runs (2 atoms, 3 steps): from 8 s (11×11×11 k-mesh, spin-polarised) to 10 s (15×15×15 k-mesh) on 4 vCPUs (Intel Xeon), summing to 27 s.", "r²SCAN+D3 single point with band energies (2 atoms, 9×9×9 k-mesh, bands at 132 k-points): 5 s on 4 vCPUs (Intel Xeon).", "s-dftd3, D3 dispersion energies at several volumes (2 atoms): 1 s on 4 vCPUs (AMD EPYC).", "Together these used 5.1 vCPU-minutes."]}}